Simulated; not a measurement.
{"formula": "NdCu3Fe4O12", "space_group": "Im-3", "property": "altermagnetism and spin splitting", "method": {"name": "r²SCAN+U (U = 3 eV on Cu and 2.5 eV on Fe)", "program": "our DFT code", "known_error": "Its classing of a given order agreed with a second analysis for all 137 antiferromagnets in our tests, so it is as sure as the calculated order and structure."}, "notes": ["In the calculated order, spins are opposed in all of the Fe–Fe pairs at 3.70 Å and in none at 5.24 Å. The real crystal's pattern can be another.", "The class leaves out the moments of the 4f electrons that are held in the core, and so holds only while those have no order of their own.", "The remaining notes are on the crystal's structure and ground state.", "The measured crystal that matches it was made under high pressure, and may be only metastable at normal pressure.", "Nd is calculated as trivalent, with its 4f electrons held in the core, so their moment and levels are left out. Its PAW file is pslibrary's, regenerated with an added f projector that was set by agreement with VASP.", "In our tests on oxides, the gap in r²SCAN with a U missed measured ones by 0.5 eV on average, and was about as often too wide as too narrow.", "r²SCAN+U can choose the wrong magnetic order, or give one to a crystal that really has none."], "values": {"is_altermagnet_without_4f_moments": false, "largest_spin_moment_within_a_sphere_without_4f_moments_μB": 3.91, "best_other_order_less_best_altermagnet_meV_per_magnetic_atom": -55}, "structure": {"cell": {"a": 7.404}, "sites": [["Nd", "2a", 0, 0, 0], ["Cu", "6b", 0, 0.5, 0.5], ["Fe", "8c", 0.25, 0.25, 0.25], ["O", "24g", 0, 0.1668, 0.3105]], "relaxed_in": "r²SCAN+U (U = 3 eV on Cu and 2.5 eV on Fe)", "starting_structure": "a measured one from the Crystallography Open Database"}, "ground_state": {"method": "r²SCAN+U", "program": "our DFT code", "energy_above_hull_meV_per_atom": 21, "magnetic_order_without_4f_moments": "antiferromagnetic"}, "notes_on_the_results": {"notes": ["It isn't an altermagnet, since a translation takes one spin's atoms to the other's, which makes the two spins' bands the same at every k-point. Of the orders that were searched, the best altermagnet lies 55 meV per Fe higher. That compares the best order of each sort on the structure and k-points of the search's rougher runs, and so leaves out what each gains by relaxing."]}}